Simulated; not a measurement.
{"series": "A free film of antipolar orthorhombic (Pbca) ZrO2 with (210) faces, 8 layers of cations thick, at its crystal's own lattice, with n × (H2O taken up) on each face of the cell", "what_changes": "the number n", "about": "These values are gathered from the members' own records, and the series may have further members that aren't given here. A pair of members is compared in the methods that have both. The methods disagree on it if two put it in opposite orders, each by more than any stated margin, and it's otherwise too close to tell if one is within that margin. Signs are counted likewise. A percentage is null where the mean size is within the margin. Agreement between methods doesn't show that they're right.", "quantities": [{"quantity": "the mean surface energy of its two faces, against free H2O at 0 K, in J/m²", "methods_and_checks": ["Single points, in VASP unless another code is named, on r²SCAN+rVV10 structures that the learned potential PET-MAD searched, at 0 K with static nuclei. One-shot HSE06 is HSE06's energy and levels on r²SCAN+rVV10's orbitals, without self-consistency. r²SCAN+rVV10's adsorption energies of water, with no vibrations, against 10 heats measured on oxides' powders: 39% off on average (our mark is 25%), and 10 are too large in size; the changes between them are 59% off (mark 50%), and 26 of 33 go the right way. This missed our marks. r²SCAN+rVV10's adsorption energies of water and ammonia, with no vibrations, against 6 from thermal desorption off single faces of TiO2 and MgO: 24% off on average (our mark is 25%), and 5 are too large in size; the changes between them are 40% off (mark 50%), and 6 of 6 go the right way. This met our marks. r²SCAN+rVV10's surface energies with water, against 7 measured on powders: 62% off on average (our mark is 25%), and 0 are too large in size; the changes between them are 92% off (mark 50%), and 13 of 17 go the right way. This missed our marks. A search with twice the effort, from another seed, found a lower form, by over 0.02 J/m², in 3 of 34 films with an ending or moved ions that keep their phase. The largest gain was 0.09 J/m², or 8% of their mean surface energy. The records give the forms so found, but a film with no such start may have missed as much."], "members": [{"member": "n = 3", "r²SCAN+rVV10": 0.629, "r²SCAN": 0.472, "PBEsol": 0.437, "LDA": 0.434, "one-shot HSE06": 0.43}, {"member": "n = 6", "r²SCAN+rVV10": -0.286, "r²SCAN": -0.334, "PBEsol": -0.384, "LDA": -0.686, "one-shot HSE06": -0.225}], "agreement": {"margin": 0.02, "all methods": {"on_each_member's_sign": {"agree": 2, "disagree": 0}, "on_each_pair's_order": {"agree": 1, "disagree": 0}}, "r²SCAN against r²SCAN+rVV10": {"on_each_member's_sign": {"agree": 2, "disagree": 0}, "on_each_pair's_order": {"agree": 1, "disagree": 0}, "mean_difference": -0.103, "mean_absolute_difference_as_percent_of_the_mean_size": 22.4, "mean_absolute_difference_in_changes_between_members_as_percent_of_their_mean_size": 11.9}, "PBEsol against r²SCAN+rVV10": {"on_each_member's_sign": {"agree": 2, "disagree": 0}, "on_each_pair's_order": {"agree": 1, "disagree": 0}, "mean_difference": -0.145, "mean_absolute_difference_as_percent_of_the_mean_size": 31.7, "mean_absolute_difference_in_changes_between_members_as_percent_of_their_mean_size": 10.3}, "LDA against r²SCAN+rVV10": {"on_each_member's_sign": {"agree": 2, "disagree": 0}, "on_each_pair's_order": {"agree": 1, "disagree": 0}, "mean_difference": -0.298, "mean_absolute_difference_as_percent_of_the_mean_size": 65.0, "mean_absolute_difference_in_changes_between_members_as_percent_of_their_mean_size": 22.4}, "one-shot HSE06 against r²SCAN+rVV10": {"on_each_member's_sign": {"agree": 2, "disagree": 0}, "on_each_pair's_order": {"agree": 1, "disagree": 0}, "mean_difference": -0.069, "mean_absolute_difference_as_percent_of_the_mean_size": 28.4, "mean_absolute_difference_in_changes_between_members_as_percent_of_their_mean_size": 28.4}}}, {"quantity": "the film's energy over the compound's usual crystal, against free H2O at 0 K, in meV per cation", "methods_and_checks": ["Single points, in VASP unless another code is named, on r²SCAN+rVV10 structures that the learned potential PET-MAD searched, at 0 K with static nuclei. One-shot HSE06 is HSE06's energy and levels on r²SCAN+rVV10's orbitals, without self-consistency. r²SCAN+rVV10's adsorption energies of water, with no vibrations, against 10 heats measured on oxides' powders: 39% off on average (our mark is 25%), and 10 are too large in size; the changes between them are 59% off (mark 50%), and 26 of 33 go the right way. This missed our marks. r²SCAN+rVV10's adsorption energies of water and ammonia, with no vibrations, against 6 from thermal desorption off single faces of TiO2 and MgO: 24% off on average (our mark is 25%), and 5 are too large in size; the changes between them are 40% off (mark 50%), and 6 of 6 go the right way. This met our marks. r²SCAN+rVV10's surface energies with water, against 7 measured on powders: 62% off on average (our mark is 25%), and 0 are too large in size; the changes between them are 92% off (mark 50%), and 13 of 17 go the right way. This missed our marks. A search with twice the effort, from another seed, found a lower form, by over 0.02 J/m², in 3 of 34 films with an ending or moved ions that keep their phase. The largest gain was 0.09 J/m², or 8% of their mean surface energy. The records give the forms so found, but a film with no such start may have missed as much."], "members": [{"member": "n = 3", "r²SCAN+rVV10": 202.9, "r²SCAN": 176.2, "PBEsol": 167.4, "LDA": 151.7, "one-shot HSE06": 178.9}, {"member": "n = 6", "r²SCAN+rVV10": -61.7, "r²SCAN": -56.6, "PBEsol": -70.0, "LDA": -171.8, "one-shot HSE06": -10.5}], "agreement": {"margin": 3.0, "all methods": {"on_each_member's_sign": {"agree": 2, "disagree": 0}, "on_each_pair's_order": {"agree": 1, "disagree": 0}}, "r²SCAN against r²SCAN+rVV10": {"on_each_member's_sign": {"agree": 2, "disagree": 0}, "on_each_pair's_order": {"agree": 1, "disagree": 0}, "mean_difference": -10.8, "mean_absolute_difference_as_percent_of_the_mean_size": 12.0, "mean_absolute_difference_in_changes_between_members_as_percent_of_their_mean_size": 12.0}, "PBEsol against r²SCAN+rVV10": {"on_each_member's_sign": {"agree": 2, "disagree": 0}, "on_each_pair's_order": {"agree": 1, "disagree": 0}, "mean_difference": -21.9, "mean_absolute_difference_as_percent_of_the_mean_size": 16.6, "mean_absolute_difference_in_changes_between_members_as_percent_of_their_mean_size": 10.3}, "LDA against r²SCAN+rVV10": {"on_each_member's_sign": {"agree": 2, "disagree": 0}, "on_each_pair's_order": {"agree": 1, "disagree": 0}, "mean_difference": -80.7, "mean_absolute_difference_as_percent_of_the_mean_size": 61.0, "mean_absolute_difference_in_changes_between_members_as_percent_of_their_mean_size": 22.3}, "one-shot HSE06 against r²SCAN+rVV10": {"on_each_member's_sign": {"agree": 2, "disagree": 0}, "on_each_pair's_order": {"agree": 1, "disagree": 0}, "mean_difference": 13.6, "mean_absolute_difference_as_percent_of_the_mean_size": 28.4, "mean_absolute_difference_in_changes_between_members_as_percent_of_their_mean_size": 28.4}}}, {"quantity": "the film's gap, in eV", "methods_and_checks": ["Single points, in VASP unless another code is named, on r²SCAN+rVV10 structures that the learned potential PET-MAD searched, at 0 K with static nuclei. One-shot HSE06 is HSE06's energy and levels on r²SCAN+rVV10's orbitals, without self-consistency. The crystals' ionisation energies in HSE06, one-shot or self-consistent, against 9 from photoemission on oxides and GaN: 7% off on average (our mark is 10%), and 3 are too large in size; the changes between them are 71% off (mark 50%), and 24 of 27 go the right way. This missed our marks. A search with twice the effort, from another seed, found a lower form, by over 0.02 J/m², in 3 of 34 films with an ending or moved ions that keep their phase. The largest gain was 0.09 J/m², or 8% of their mean surface energy. The records give the forms so found, but a film with no such start may have missed as much. With hydrogen on the faces, the levels depend on which of several nearly tied arrangements is lowest. In 33 of our first 94 watered films with several forms, those within 0.1 eV of each other differed by over 0.5 eV in the vacuum's step, and by up to 1.9 eV, or 30% of an ionisation energy. One-shot gaps are wider than self-consistent ones by 10% in TiO2, 32% in CeO2, and within 5% of them in our other compounds that had both."], "members": [{"member": "n = 3", "r²SCAN+rVV10": 4.1, "one-shot HSE06": 5.33}, {"member": "n = 6", "r²SCAN+rVV10": 4.42, "one-shot HSE06": 5.64}], "agreement": {"margin": 0.05, "one-shot HSE06 against r²SCAN+rVV10": {"on_each_member's_sign": {"agree": 2, "disagree": 0}, "on_each_pair's_order": {"agree": 1, "disagree": 0}, "mean_difference": 1.23, "mean_absolute_difference_as_percent_of_the_mean_size": 28.8, "mean_absolute_difference_in_changes_between_members_as_percent_of_their_mean_size": 3.1}}}, {"quantity": "the crystal's ionisation energy through the film's faces, as their mean, in eV", "methods_and_checks": ["Single points, in VASP unless another code is named, on r²SCAN+rVV10 structures that the learned potential PET-MAD searched, at 0 K with static nuclei. One-shot HSE06 is HSE06's energy and levels on r²SCAN+rVV10's orbitals, without self-consistency. The crystals' ionisation energies in HSE06, one-shot or self-consistent, against 9 from photoemission on oxides and GaN: 7% off on average (our mark is 10%), and 3 are too large in size; the changes between them are 71% off (mark 50%), and 24 of 27 go the right way. This missed our marks. A search with twice the effort, from another seed, found a lower form, by over 0.02 J/m², in 3 of 34 films with an ending or moved ions that keep their phase. The largest gain was 0.09 J/m², or 8% of their mean surface energy. The records give the forms so found, but a film with no such start may have missed as much. With hydrogen on the faces, the levels depend on which of several nearly tied arrangements is lowest. In 33 of our first 94 watered films with several forms, those within 0.1 eV of each other differed by over 0.5 eV in the vacuum's step, and by up to 1.9 eV, or 30% of an ionisation energy. One-shot gaps are wider than self-consistent ones by 10% in TiO2, 32% in CeO2, and within 5% of them in our other compounds that had both."], "members": [{"member": "n = 3", "r²SCAN+rVV10": 6.61, "one-shot HSE06": 7.36}, {"member": "n = 6", "r²SCAN+rVV10": 6.42, "one-shot HSE06": 7.17}], "agreement": {"margin": 0.05, "one-shot HSE06 against r²SCAN+rVV10": {"on_each_member's_sign": {"agree": 2, "disagree": 0}, "on_each_pair's_order": {"agree": 1, "disagree": 0}, "mean_difference": 0.75, "mean_absolute_difference_as_percent_of_the_mean_size": 11.5, "mean_absolute_difference_in_changes_between_members_as_percent_of_their_mean_size": 0.0}}}, {"quantity": "the energy of the change from the bare film, against free H2O at 0 K, in eV for each (H2O taken up)", "methods_and_checks": ["Single points, in VASP unless another code is named, on r²SCAN+rVV10 structures that the learned potential PET-MAD searched, at 0 K with static nuclei. One-shot HSE06 is HSE06's energy and levels on r²SCAN+rVV10's orbitals, without self-consistency. r²SCAN+rVV10's adsorption energies of water, with no vibrations, against 10 heats measured on oxides' powders: 39% off on average (our mark is 25%), and 10 are too large in size; the changes between them are 59% off (mark 50%), and 26 of 33 go the right way. This missed our marks. r²SCAN+rVV10's adsorption energies of water and ammonia, with no vibrations, against 6 from thermal desorption off single faces of TiO2 and MgO: 24% off on average (our mark is 25%), and 5 are too large in size; the changes between them are 40% off (mark 50%), and 6 of 6 go the right way. This met our marks. r²SCAN+rVV10's surface energies with water, against 7 measured on powders: 62% off on average (our mark is 25%), and 0 are too large in size; the changes between them are 92% off (mark 50%), and 13 of 17 go the right way. This missed our marks. A search with twice the effort, from another seed, found a lower form, by over 0.02 J/m², in 3 of 34 films with an ending or moved ions that keep their phase. The largest gain was 0.09 J/m², or 8% of their mean surface energy. The records give the forms so found, but a film with no such start may have missed as much."], "members": [{"member": "n = 3", "r²SCAN+rVV10": -1.914, "r²SCAN": -1.791, "PBEsol": -1.643, "LDA": -1.956, "one-shot HSE06": -1.658}, {"member": "n = 6", "r²SCAN+rVV10": -1.663, "r²SCAN": -1.516, "PBEsol": -1.455, "LDA": -1.841, "one-shot HSE06": -1.334}], "agreement": {"margin": 0.03, "all methods": {"on_each_member's_sign": {"agree": 2, "disagree": 0}, "on_each_pair's_order": {"agree": 1, "disagree": 0}}, "r²SCAN against r²SCAN+rVV10": {"on_each_member's_sign": {"agree": 2, "disagree": 0}, "on_each_pair's_order": {"agree": 1, "disagree": 0}, "mean_difference": 0.135, "mean_absolute_difference_as_percent_of_the_mean_size": 7.5, "mean_absolute_difference_in_changes_between_members_as_percent_of_their_mean_size": 9.6}, "PBEsol against r²SCAN+rVV10": {"on_each_member's_sign": {"agree": 2, "disagree": 0}, "on_each_pair's_order": {"agree": 1, "disagree": 0}, "mean_difference": 0.239, "mean_absolute_difference_as_percent_of_the_mean_size": 13.4, "mean_absolute_difference_in_changes_between_members_as_percent_of_their_mean_size": 25.1}, "LDA against r²SCAN+rVV10": {"on_each_member's_sign": {"agree": 2, "disagree": 0}, "on_each_pair's_order": {"agree": 1, "disagree": 0}, "mean_difference": -0.11, "mean_absolute_difference_as_percent_of_the_mean_size": 6.2, "mean_absolute_difference_in_changes_between_members_as_percent_of_their_mean_size": 54.2}, "one-shot HSE06 against r²SCAN+rVV10": {"on_each_member's_sign": {"agree": 2, "disagree": 0}, "on_each_pair's_order": {"agree": 1, "disagree": 0}, "mean_difference": 0.292, "mean_absolute_difference_as_percent_of_the_mean_size": 16.4, "mean_absolute_difference_in_changes_between_members_as_percent_of_their_mean_size": 29.1}}}, {"quantity": "the mean surface stress, in N/m", "methods_and_checks": ["Single points, in VASP unless another code is named, on r²SCAN+rVV10 structures that the learned potential PET-MAD searched, at 0 K with static nuclei. One-shot HSE06 is HSE06's energy and levels on r²SCAN+rVV10's orbitals, without self-consistency. It hasn't been checked against measurements. A search with twice the effort, from another seed, found a lower form, by over 0.02 J/m², in 3 of 34 films with an ending or moved ions that keep their phase. The largest gain was 0.09 J/m², or 8% of their mean surface energy. The records give the forms so found, but a film with no such start may have missed as much."], "members": [{"member": "n = 3", "r²SCAN+rVV10": -0.31}, {"member": "n = 6", "r²SCAN+rVV10": -0.01}]}]}